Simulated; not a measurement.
{"formula": "La7C2Bi3", "space_group": "Cmmm", "property": "Bader charges", "method": {"name": "r²SCAN+rVV10, with Bader's analysis of the density", "program": "our DFT code", "known_error": "In our tests on over 100 crystals, our DFT code's and VASP's mean charges of an element differed by 0.01 e in the median, and by about 0.3 e at most, in perchlorates, where our DFT code's match a calculation with all the electrons."}, "notes": ["Sites are numbered by element in the order of the structure's list, and are given only where an element's atoms differ by 0.05 e or more.", "A Bader charge is not an oxidation state: in a salt it's usually smaller, and in an alloy it also counts how the atoms share the space.", "Our own script averages the atoms' charges, and gives any maximum of the density on a bond between two like atoms of a non-metal or metalloid to those atoms.", "Electrons between the atoms, as in an electride, count as an atom's unless the density has a maximum there.", "The values leave out spin–orbit coupling."], "values": {"mean_charges_e": {"La": 1.27, "C": -1.95, "Bi": -1.67}, "charges_of_unlike_sites_e": {"La1": 1.04, "La2": 1.37, "La3": 1.29, "La4": 1.27, "Bi1": -1.79, "Bi2": -1.61}, "mean_basin_volumes_Å3": {"La": 25.0, "C": 16.7, "Bi": 46.2}}, "structure": {"cell": {"a": 5.211, "b": 26.329, "c": 5.059}, "sites": [["La", "2a", 0, 0, 0], ["La", "4i", 0, 0.1977, 0], ["La", "4i", 0, 0.403, 0], ["La", "4j", 0, 0.094, 0.5], ["C", "4i", 0, 0.1067, 0], ["Bi", "2c", 0.5, 0, 0.5], ["Bi", "4j", 0, 0.3123, 0.5]], "relaxed_in": "r²SCAN+rVV10", "starting_structure": "a calculated one from the Alexandria database"}, "ground_state": {"method": "r²SCAN+rVV10", "program": "our DFT code", "energy_above_hull_meV_per_atom": 30, "magnetic_order": "none"}, "run_times": {"this_property": ["Our DFT code, r²SCAN+rVV10 single point with Bader charges (12 atoms, 240 k-points): 25 s on 16 vCPUs (AMD EPYC)."]}}